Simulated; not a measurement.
{"formula": "V2Pd5Au", "space_group": "Pbam", "property": "altermagnetism and spin splitting", "method": {"name": "r²SCAN", "program": "dft", "known_error": "Its classing of a given order agreed with a second analysis for all 137 antiferromagnets in our tests, so it is as sure as the calculated order and structure."}, "notes": ["The values leave out spin–orbit coupling.", "The remaining notes are on the crystal's structure and ground state.", "r²SCAN can give a metal moments that are too large, or that the real one lacks, and can choose the wrong order."], "structure": {"cell": {"a": 5.516, "b": 11.043, "c": 3.949}, "sites": [["V", "4g", 0.231, 0.1287, 0], ["Pd", "2b", 0, 0, 0.5], ["Pd", "4g", 0.2408, 0.3739, 0], ["Pd", "4h", 0.0089, 0.7513, 0.5], ["Au", "2d", 0, 0.5, 0.5]], "relaxed_in": "r²SCAN", "starting_structure": "a calculated one from the Alexandria database"}, "values": {"is_altermagnet": false, "largest_spin_moment_within_a_sphere_μB": 2.05, "best_other_order_less_best_altermagnet_meV_per_magnetic_atom": -24}, "ground_state": {"method": "r²SCAN", "program": "dft", "energy_above_hull_meV_per_atom": 2, "magnetic_order": "antiferromagnetic"}, "notes_on_the_results": {"notes": ["In the calculated order, spins are opposed in all of the V–V pairs at 3.82 Å and in all at 3.84 Å. The real crystal's pattern can be another.", "It isn't an altermagnet, since a translation takes one spin's atoms to the other's, which makes the two spins' bands the same at every k-point. Of the orders that were searched, the best altermagnet lies 24 meV per V higher. That compares the best order of each sort on the structure and k-points of the search's rougher runs, and so leaves out what each gains by relaxing."]}}